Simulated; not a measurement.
{"formula": "CuHg2Pt2O6", "space_group": "C2/m", "property": "relaxed structure and formation energy", "method": {"name": "r²SCAN", "program": "dft", "known_error": "On oxides and halides in our tests, it missed measured formation enthalpies by 0.07 eV per atom and volumes by 1% on average. Its competing phases and elements may have used any of our builds. Put on one zero, their energies agreed within 0.13 meV per atom in nine of ten, but about one magnetic run in fifty ended in another state."}, "notes": ["The values with spin–orbit coupling rest on a further run, with no atom moved and the spins started along c. All the others leave it out.", "The hull is built from a list of measured and predicted phases of these elements, in the same method. Most of those were relaxed by a learned potential and then loosely by DFT, which in a few left the potential's cell as it was.", "In our tests the cohesive energies of 22 transition metals missed by 0.4 eV per atom on average, and a compound carries its elements' errors in proportion.", "The states at the Fermi level are averaged over about 0.1 eV.", "A label such as O1 counts that element's sites, in the structure's order.", "Our list of phases has no other structure of this formula, so none was compared.", "r²SCAN binds monovalent Cu in oxides too weakly against divalent Cu and the metal, by about 0.1 eV for each Cu atom in our test against measurement. So it makes Cu₂O unstable against CuO and Cu, though the real one is stable.", "Without a U, r²SCAN can turn an insulating oxide or halide with moments into a metal.", "r²SCAN can give a metal moments that are too large, or that the real one lacks, and can choose the wrong order."], "structure": {"cell": {"a": 5.352, "b": 9.145, "c": 7.374, "beta": 106.8}, "sites": [["Cu", "2a", 0, 0, 0], ["Hg", "4h", 0, 0.2462, 0.5], ["Pt", "4g", 0, 0.3339, 0], ["O", "4i", 0.3876, 0, 0.1382], ["O", "8j", 0.1136, 0.1659, 0.8631]], "relaxed_in": "r²SCAN", "before_relaxation": {"source": "a calculated one from the Alexandria database", "space_group": "C2/m", "cell": {"a": 5.46, "b": 9.316, "c": 7.462, "beta": 106.63}, "sites": [["Cu", "2a", 0, 0, 0], ["Hg", "4h", 0, 0.24, 0.5], ["Pt", "4g", 0, 0.334, 0], ["O", "4i", 0.3869, 0, 0.1361], ["O", "8j", 0.1158, 0.1667, 0.8645]]}}, "values": {"formation_energy_eV_per_atom": -0.496, "energy_above_hull_meV_per_atom": 101, "cohesive_energy_eV_per_atom": 3.52, "band_gap_eV": 0.0, "states_at_fermi_level_per_eV_per_atom": 0.09, "unenhanced_sommerfeld_coefficient_mJ_per_K2_per_mol_of_atoms": 0.21, "density_g_per_cm3": 9.14, "volume_Å3_per_atom": 15.7, "magnetic_order": "antiferromagnetic", "kind_of_order_is_decided_in_this_method": true, "net_moment_μB_per_formula_unit": 0.0, "formation_energy_with_spin_orbit_eV_per_atom": -0.506, "band_gap_with_spin_orbit_eV": 0.0, "states_at_fermi_level_with_spin_orbit_per_eV_per_atom": 0.12, "dimensions_of_bonding": 3, "is_polar": false, "nearest_neighbours_Å": {"Cu–O": 2.01, "Pt–O": 2.02, "Hg–O": 2.67}, "neighbours": {"Cu": "6 O (4 at 2.01 and 2 at 2.03 Å) [CuO₆ octahedron, angles 81 to 99°]", "Hg": "2 O at 2.67 Å and 2 Hg at 2.68 Å [2 more O at 3.46 Å]", "Pt": "6 O (4 at 2.02 and 2 at 2.03 Å) [PtO₆ octahedron, angles 81 to 99°]", "O1": "2 Pt at 2.02 Å and 1 Cu at 2.03 Å", "O2": "1 Cu at 2.01 Å, 2 Pt at 2.02 and 2.03 Å and 1 Hg at 2.67 Å"}, "shortest_distances_of_other_pairs_Å": {"Pt–Pt": 3.04, "Cu–Pt": 3.05, "Hg–Pt": 3.77}, "lowest_mixture_of_other_formulas": [{"formula": "HgPt3O6", "space_group": "Cmmm", "share_of_atoms": 0.588, "formation_energy_eV_per_atom": -0.631, "structure_is_by_analogy": true}, {"formula": "HgO", "space_group": "Pnma", "share_of_atoms": 0.203, "formation_energy_eV_per_atom": -0.403, "structure_is_from": "the Materials Project"}, {"formula": "CuO", "space_group": "C2/c", "share_of_atoms": 0.182, "formation_energy_eV_per_atom": -0.771, "structure_is_from": "the Materials Project"}, {"formula": "PtHg4", "space_group": "Im-3m", "share_of_atoms": 0.027, "formation_energy_eV_per_atom": -0.153, "structure_is_from": "the Materials Project"}], "energy_above_that_mixture_meV_per_atom": 101}, "notes_on_the_results": {"notes": ["DFT reaches this structure both by itself and after a learned potential has taken the relaxation's first steps. No distortion of lower symmetry was looked for, except any that an order of spins or orbitals brings, so the crystal may be unstable against one.", "Through its 6 O, Cu shares edges with 6 Pt. Through its 6 O, Pt shares edges with 3 Cu and 3 Pt. That count leaves out Hg.", "The formation energy is relative to fcc Cu, solid Hg, fcc Pt and O₂ molecules."]}, "run_times": {"relaxation_and_ground_state": ["The learned potential PET-MAD, first guess at the structure, which DFT may not use (11 atoms): 12 s on 4 vCPUs (AMD EPYC).", "r²SCAN single point, 9 runs (11 atoms): from 10 s (96 k-points, light settings) to 23 s (96 k-points, spin-polarised, light settings) on 4 vCPUs (Intel Xeon), summing to 2.6 min.", "r²SCAN single point, 7 runs (22 atoms, spin-polarised, light settings): from 6 s to 20 s (both of those: 48 k-points) on 16 vCPUs, summing to 1.7 min.", "r²SCAN relaxation, 6 runs (spin-polarised): from 14 s (11 atoms, 100 k-points, 6 steps) to 3.8 min (22 atoms, 288 k-points, 5 steps) on 16 vCPUs (Intel Xeon), summing to 7.1 min.", "r²SCAN single point with band energies (22 atoms, 288 k-points, bands at 200 k-points, spin-polarised): 6.9 min on 16 vCPUs (Intel Xeon).", "r²SCAN single point with density of states (22 atoms, 60 k-points, 480-point k-mesh for the density of states, spin-polarised): 21 s on 16 vCPUs (AMD EPYC).", "r²SCAN+SOC single point with density of states (22 atoms, 60 k-points, 480-point k-mesh for the density of states): 3.7 min on 16 vCPUs (Intel Xeon).", "Together these used 5.5 vCPU-hours."]}}